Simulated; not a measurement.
{"molecule": "ZrClBr3", "what": "How tribromochlorozirconium ionises, takes up an electron and breaks into ions, in the gas", "formula": "Br3ClZr", "about": "Each species is calculated as one molecule in vacuum, in its lowest form found. Molecules are chosen to fill series, and some have never been made.", "series": ["The ions of MClBr3, in the gas", "The ions of ZrBr3X, in the gas", "The ions of ZrClX3, in the gas", "The ions of ZrCl₄₋ₙBrₙ, in the gas", "The ions of ZrClBrₙ, in the gas", "Ions by the loss of Cl from MClBr3, in the gas", "Ions by the loss of X from ZrBr3X, in the gas", "Ions by the loss of Cl from ZrClX3, in the gas", "Ions by the loss of Cl from ZrCl₄₋ₙBrₙ, in the gas", "Ions by the loss of Cl from ZrClBrₙ, in the gas", "Ions by the loss of Br from MClBr3, in the gas", "Ions by the loss of Br from ZrBr3X, in the gas", "Ions by the loss of X from ZrClX3, in the gas", "Ions by the loss of Br from ZrCl₄₋ₙBrₙ, in the gas", "Ions by the loss of Br from ZrClBrₙ, in the gas"], "method": {"program": "PySCF 2.15.1, with density fitting. Our own code converges most of its orbitals, by direct minimisation, moves the atoms, and does some of its sums in a faster order.", "structures": "Relaxed in ωB97X-D3(BJ) and def2-TZVP (def2-SVP on C and H past 12 atoms), with core potentials beyond Kr, and with diffuse s and p functions for an anion. Differences of its forces gave the harmonic vibrations. Hirshfeld's charges and spins rest on spherical, spin-restricted Hartree–Fock atoms in their ground configurations, with fractional fillings.", "search": "A neutral's shapes, conformers and spins were searched with the learned potential OrbMol-v2, and then with DFT. Each ion was relaxed in its likely spins, first in def2-SVP, from the neutral's structure, from forms that the potential proposed and, with up to 8 atoms, from stretched and bent ones. It's the lowest form that any start reached, even if its bonds changed. Other isomers weren't searched for, and may lie lower.", "energies": "Differences of single points on those structures, with all electrons and scalar relativity (X2C), in x2c-TZVPPall with diffuse s, p and d functions (on H, x2c-TZVPall with a diffuse s). Each electronic state is the lowest found in ωB97X-D3(BJ), and the other methods start from it. Open shells are unrestricted, and so is a singlet where that was found to lower it. The main method is ωB97M-V, whose VV10 term is added after convergence, and B2GP-PLYP is a double hybrid. Each species has the spin that is lowest in ωB97M-V, unless all three other functionals put another lower. PBE0, and r²SCAN more so, tend to spread a hole or an extra electron too widely, which makes such ions too stable. An anion counts only if it holds its electron, in ωB97M-V and at its own structure, since the energy of one that doesn't depends on the basis.", "CCSD(T)": "On BHandHLYP's determinant of the same state, in x2c-QZVPPall with diffuse s to f functions (on H, x2c-TZVPPall with diffuse s and p). The empty orbitals are cut to the natural ones with fillings over about 10⁻⁴, and MP2 adds the rest. The valence is correlated, with the outer core of groups 1 to 12 and the filled d shell of groups 13 and 14. It isn't extrapolated to a complete basis.", "shared_terms": "Every method's value includes the same spin–orbit shift, from two-component X2C with Boettger's screening, in a split-valence basis, with 30% exact and 70% non-collinear Slater exchange, whose spin part is scaled where a transition metal's spin would otherwise change. In tests that scaling itself lowered a state by up to 0.14 eV (2% of an ionisation energy), and which states had it isn't recorded. The shift can also miss much of a degenerate level's lowering, which matters most in small radicals of heavy metals. Adiabatic values and thresholds are for 0 K, with the same unscaled zero-point energies. Vertical ones have none. An affinity is positive where the anion lies below the neutral.", "neutrals_whose_search_was_refined_in_PBE0-D3(BJ)_in_dft": ["ZrBr3"]}, "checks_against_measurements": ["On 24 measured vertical ionisation energies of transition metals' compounds (d⁰ and d¹⁰ halides and oxides, metallocenes and two carbonyls), ωB97M-V is off by a mean of 0.22 eV (2.3%), which passes the limit of 5% that was set beforehand, as do its trends. Its mean signed error is -0.7%, and its largest is 0.64 eV. Its differences between related molecules are 32% off, and 27 of the 30 that are clearly not zero have the right sign. The other methods' mean errors are PBE0-D3(BJ) 3.5% on 24, r²SCAN-D4 4.2% on 24, B2GP-PLYP-D3(BJ) 4.2% on 24, CCSD(T) 1.6% on 16.", "On 23 measured adiabatic ionisation energies of transition metals' compounds (small oxides, carbonyls, Cp compounds and three monofluorides), ωB97M-V is off by a mean of 0.22 eV (2.9%), which passes the limit of 5% that was set beforehand, as do its trends. It had no case like this one, so this counts as unchecked.", "On 36 measured adiabatic electron affinities of transition metals' compounds (mostly oxides and carbonyls, with only two halides), ωB97M-V is off by a mean of 0.20 eV (9.8%), which passes the limit of 12% that was set beforehand, as do its trends. It had no case like this one, so this counts as unchecked.", "On 14 measured vertical detachment energies (two thirds of them of metal halides' closed-shell anions), ωB97M-V is off by a mean of 0.13 eV (2.7%), but that is too few to judge. It gave no value for 1 more. Its mean signed error is -2.0%, and its largest is 0.22 eV. Its differences between related molecules are 17% off, and 5 of the 5 that are clearly not zero have the right sign. The other methods' mean errors are PBE0-D3(BJ) 11.1% on 14, r²SCAN-D4 15.0% on 14, B2GP-PLYP-D3(BJ) 5.4% on 14, CCSD(T) 1.2% on 14.", "On 16 measured thresholds of dissociative ionisation (of halomethanes, three hydrides and three carbonyls), ωB97M-V is off by a mean of 0.25 eV (2.1%), which passes the limit of 3% that was set beforehand, as do its trends. It had no case like this one, so this counts as unchecked.", "Vertical affinities and the other thresholds have no check of their own."], "check_of_the_search": "120 of these molecules, of up to 25 atoms, were drawn at random and calculated again from other starts, with twice the search. Of 63 main-group ones, 59 kept their ionisation energies and adiabatic affinity within 0.05 eV (about 0.5% of an ionisation energy), and in 1 a value changed by over 0.2 eV or only one search found the ion. Of 57 with a transition metal, 54 kept their ionisation energies and adiabatic affinity within 0.05 eV (about 0.5% of an ionisation energy), and in none a value changed by over 0.2 eV or only one search found the ion.", "check_in_a_second_code": "Psi4 1.11 repeated ωB97M-V's single points for 56 small molecules drawn at random, from its own first guess and with no search for the electronic state. Of 99 adiabatic ionisation energies and affinities, 88 agree within 0.02 eV (about 0.2% of an ionisation energy, or 1% of an affinity), and 9 differ by over 0.1 eV. In 8 of those Psi4's total energies are the higher, as they would be if it stopped in a higher state. The median difference is 0.3 meV. ", "doubts": ["Some of these results are doubtful; see the notes after them."], "ionisation": {"vertical_ionisation_energy": {"eV": {"ωB97M-V": 10.91, "PBE0-D3(BJ)": 10.49, "r²SCAN-D4": 10.31, "B2GP-PLYP-D3(BJ)": 10.73, "CCSD(T)": 10.9}, "agreement": "They agree on its sign, and span 0.60 eV (5% of ωB97M-V's).", "of_which_eV": {"spin–orbit": -0.1}}, "adiabatic_ionisation_energy": {"eV": {"ωB97M-V": 10.41, "PBE0-D3(BJ)": 10.26, "r²SCAN-D4": 10.26, "B2GP-PLYP-D3(BJ)": 10.41, "CCSD(T)": 10.5}, "agreement": "They agree on its sign, and span 0.24 eV (2% of ωB97M-V's).", "of_which_eV": {"zero-point": 0.0, "spin–orbit": -0.02}}, "the_ion's_relaxation_from_the_neutral's_structure_in_ωB97M-V_eV": -0.58, "the_orbital_that_is_emptied_in_ωB97M-V": {"percent_on": {"Br 4p": 100}, "rms_radius_Å": 2.6, "without_that_electron_it_is_a": "doublet"}}, "attachment": {"vertical_electron_affinity": {"eV": {"ωB97M-V": 1.39, "PBE0-D3(BJ)": 1.3, "r²SCAN-D4": 1.13, "B2GP-PLYP-D3(BJ)": 1.15, "CCSD(T)": 1.21}, "agreement": "They agree on its sign, and span 0.26 eV (19% of ωB97M-V's).", "of_which_eV": {"spin–orbit": 0.0}}, "adiabatic_electron_affinity": {"eV": {"ωB97M-V": 1.88, "PBE0-D3(BJ)": 1.73, "r²SCAN-D4": 1.65, "B2GP-PLYP-D3(BJ)": 1.64, "CCSD(T)": 1.73}, "agreement": "They agree on its sign, and span 0.24 eV (13% of ωB97M-V's).", "of_which_eV": {"zero-point": 0.02, "spin–orbit": 0.0}}, "anion's_vertical_detachment_energy": {"eV": {"ωB97M-V": 2.34, "PBE0-D3(BJ)": 2.2, "r²SCAN-D4": 2.05, "B2GP-PLYP-D3(BJ)": 2.08, "CCSD(T)": 2.15}, "agreement": "They agree on its sign, and span 0.29 eV (12% of ωB97M-V's).", "of_which_eV": {"spin–orbit": -0.01}}, "the_ion's_relaxation_from_the_neutral's_structure_in_ωB97M-V_eV": -0.48, "the_extra_electron's_orbital_in_the_relaxed_anion_in_ωB97M-V": {"percent_on": {"Zr 4d": 71, "Br 4p": 13, "Zr 5s": 4, "beyond the free atoms' filled and partly filled shells": 8}, "rms_radius_Å": 1.7, "without_that_electron_it_is_a": "singlet"}}, "breaking": {"a_threshold_is": "The least energy that an electron has to bring, for two parts at rest in their lowest forms. An ion can appear later than that, since no barrier or rate of breaking is calculated, and attachment happens only at the molecule's resonances, which aren't calculated either. A negative threshold means that the step gives out energy. To break a bond into neutrals or an ion pair, an electron usually has to excite the molecule first, which can take several eV more than the energy given. Only the breaks that are listed were calculated, and another, such as one within a ligand or the loss of H2 or HX, may need less.", "breaks": [{"parts": [{"species": "ZrBr3", "name": "zirconium tribromide", "spins": {"ZrBr3": "doublet", "ZrBr3⁺": "singlet", "ZrBr3⁻": "triplet"}, "in_ωB97M-V_eV": {"adiabatic ionisation energy": 7.75, "adiabatic electron affinity": 1.55}}, {"species": "Cl", "name": "chlorine atom", "spins": {"Cl": "doublet", "Cl⁺": "triplet", "Cl⁻": "singlet"}, "in_ωB97M-V_eV": {"adiabatic ionisation energy": 12.99, "adiabatic electron affinity": 3.59}}], "thresholds": [{"bond dissociation energy at 0 K": "ZrClBr3 → ZrBr3 + Cl", "eV": {"ωB97M-V": 4.83, "PBE0-D3(BJ)": 4.85, "r²SCAN-D4": 4.93, "B2GP-PLYP-D3(BJ)": 4.94, "CCSD(T)": 4.87}, "agreement": "They agree on its sign, and span 0.11 eV (2% of ωB97M-V's).", "of_which_eV": {"zero-point": -0.04, "spin–orbit": -0.04}}, {"dissociative ionisation": "e⁻ + ZrClBr3 → ZrBr3⁺ + Cl + 2 e⁻", "eV": {"ωB97M-V": 12.58, "PBE0-D3(BJ)": 12.47, "r²SCAN-D4": 12.52, "B2GP-PLYP-D3(BJ)": 12.53, "CCSD(T)": 12.57}, "agreement": "They agree on its sign, and span 0.11 eV (1% of ωB97M-V's).", "of_which_eV": {"zero-point": -0.03, "spin–orbit": -0.04}, "dissociation_energy_of_ZrClBr3⁺_into_these_in_ωB97M-V_eV": 2.17}, {"dissociative ionisation": "e⁻ + ZrClBr3 → ZrBr3 + Cl⁺ + 2 e⁻", "eV": {"ωB97M-V": 17.81, "PBE0-D3(BJ)": 17.82, "r²SCAN-D4": 17.96, "B2GP-PLYP-D3(BJ)": 17.83, "CCSD(T)": 17.77}, "agreement": "They agree on its sign, and span 0.19 eV (1% of ωB97M-V's).", "of_which_eV": {"zero-point": -0.04, "spin–orbit": -0.01}, "dissociation_energy_of_ZrClBr3⁺_into_these_in_ωB97M-V_eV": 7.4}, {"dissociative attachment": "e⁻ + ZrClBr3 → ZrBr3⁻ + Cl", "eV": {"ωB97M-V": 3.27, "PBE0-D3(BJ)": 3.33, "r²SCAN-D4": 3.45, "B2GP-PLYP-D3(BJ)": 3.53, "CCSD(T)": 3.39}, "agreement": "They agree on its sign, and span 0.26 eV (8% of ωB97M-V's).", "of_which_eV": {"zero-point": -0.06, "spin–orbit": -0.04}, "dissociation_energy_of_ZrClBr3⁻_into_these_in_ωB97M-V_eV": 5.15}, {"dissociative attachment": "e⁻ + ZrClBr3 → ZrBr3 + Cl⁻", "eV": {"ωB97M-V": 1.24, "PBE0-D3(BJ)": 1.33, "r²SCAN-D4": 1.36, "B2GP-PLYP-D3(BJ)": 1.44, "CCSD(T)": 1.35}, "agreement": "They agree on its sign, and span 0.20 eV (16% of ωB97M-V's).", "of_which_eV": {"zero-point": -0.04, "spin–orbit": 0.0}, "dissociation_energy_of_ZrClBr3⁻_into_these_in_ωB97M-V_eV": 3.12}, {"ion pair": "e⁻ + ZrClBr3 → ZrBr3⁺ + Cl⁻ + e⁻", "eV": {"ωB97M-V": 8.99, "PBE0-D3(BJ)": 8.95, "r²SCAN-D4": 8.94, "B2GP-PLYP-D3(BJ)": 9.03, "CCSD(T)": 9.04}, "agreement": "They agree on its sign, and span 0.10 eV (1% of ωB97M-V's).", "of_which_eV": {"zero-point": -0.03, "spin–orbit": 0.0}}]}, {"parts": [{"species": "ZrClBr2", "name": "dibromochlorozirconium", "spins": {"ZrClBr2": "doublet", "ZrClBr2⁺": "singlet", "ZrClBr2⁻": "triplet"}, "in_ωB97M-V_eV": {"adiabatic ionisation energy": 7.79, "adiabatic electron affinity": 1.5}}, {"species": "Br", "name": "bromine atom", "spins": {"Br": "doublet", "Br⁺": "triplet", "Br⁻": "singlet"}, "in_ωB97M-V_eV": {"adiabatic ionisation energy": 11.71, "adiabatic electron affinity": 3.23}}], "thresholds": [{"bond dissociation energy at 0 K": "ZrClBr3 → ZrClBr2 + Br", "eV": {"ωB97M-V": 4.07, "PBE0-D3(BJ)": 4.2, "r²SCAN-D4": 4.29, "B2GP-PLYP-D3(BJ)": 4.32, "CCSD(T)": 4.19}, "agreement": "They agree on its sign, and span 0.25 eV (6% of ωB97M-V's).", "of_which_eV": {"zero-point": -0.03, "spin–orbit": -0.15}}, {"dissociative ionisation": "e⁻ + ZrClBr3 → ZrClBr2⁺ + Br + 2 e⁻", "eV": {"ωB97M-V": 11.86, "PBE0-D3(BJ)": 11.88, "r²SCAN-D4": 11.93, "B2GP-PLYP-D3(BJ)": 11.99, "CCSD(T)": 11.95}, "agreement": "They agree on its sign, and span 0.13 eV (1% of ωB97M-V's).", "of_which_eV": {"zero-point": -0.02, "spin–orbit": -0.15}, "dissociation_energy_of_ZrClBr3⁺_into_these_in_ωB97M-V_eV": 1.45}, {"dissociative ionisation": "e⁻ + ZrClBr3 → ZrClBr2 + Br⁺ + 2 e⁻", "eV": {"ωB97M-V": 15.78, "PBE0-D3(BJ)": 15.95, "r²SCAN-D4": 16.1, "B2GP-PLYP-D3(BJ)": 15.99, "CCSD(T)": 15.87}, "agreement": "They agree on its sign, and span 0.32 eV (2% of ωB97M-V's).", "of_which_eV": {"zero-point": -0.03, "spin–orbit": -0.2}, "dissociation_energy_of_ZrClBr3⁺_into_these_in_ωB97M-V_eV": 5.37}, {"dissociative attachment": "e⁻ + ZrClBr3 → ZrClBr2⁻ + Br", "eV": {"ωB97M-V": 2.57, "PBE0-D3(BJ)": 2.72, "r²SCAN-D4": 2.85, "B2GP-PLYP-D3(BJ)": 2.94, "CCSD(T)": 2.76}, "agreement": "They agree on its sign, and span 0.37 eV (14% of ωB97M-V's).", "of_which_eV": {"zero-point": -0.05, "spin–orbit": -0.15}, "dissociation_energy_of_ZrClBr3⁻_into_these_in_ωB97M-V_eV": 4.45}, {"dissociative attachment": "e⁻ + ZrClBr3 → ZrClBr2 + Br⁻", "eV": {"ωB97M-V": 0.84, "PBE0-D3(BJ)": 0.94, "r²SCAN-D4": 0.96, "B2GP-PLYP-D3(BJ)": 1.09, "CCSD(T)": 0.93}, "agreement": "They agree on its sign, and span 0.25 eV (30% of ωB97M-V's).", "of_which_eV": {"zero-point": -0.03, "spin–orbit": 0.01}, "dissociation_energy_of_ZrClBr3⁻_into_these_in_ωB97M-V_eV": 2.72}, {"ion pair": "e⁻ + ZrClBr3 → ZrClBr2⁺ + Br⁻ + e⁻", "eV": {"ωB97M-V": 8.63, "PBE0-D3(BJ)": 8.62, "r²SCAN-D4": 8.6, "B2GP-PLYP-D3(BJ)": 8.75, "CCSD(T)": 8.69}, "agreement": "They agree on its sign, and span 0.15 eV (2% of ωB97M-V's).", "of_which_eV": {"zero-point": -0.02, "spin–orbit": 0.0}}]}], "notes": ["In ωB97M-V the lowest dissociative ionisation here is e⁻ + ZrClBr3 → ZrClBr2⁺ + Br + 2 e⁻, at 11.86 eV. It's the lowest in the other methods too.", "In ωB97M-V the lowest dissociative attachment here is e⁻ + ZrClBr3 → ZrClBr2 + Br⁻, at 0.84 eV. It's the lowest in the other methods too."]}, "structures": [{"species": "ZrClBr3", "spin": "singlet", "starts_relaxed": {"by the learned potential": 16, "by DFT": 5}, "in_ωB97X-D3(BJ)": {"parts": [{"part": "Zr", "count": 1, "Hirshfeld_charge_e": 0.53}, {"part": "Cl", "count": 1, "distances_Å": {"Zr–Cl": 2.307}, "Hirshfeld_charge_e": -0.15}, {"part": "Br", "count": 3, "distances_Å": {"Zr–Br": 2.453}, "Hirshfeld_charge_e": -0.12}], "angles_degrees": {"Br–Zr–Br": [109, 110], "Br–Zr–Cl": [109, 110]}, "zero_point_energy_eV": 0.109, "harmonic_wavenumbers_cm⁻¹": "65 66 79 88 89 264 337 337 434", "atoms_Å": "Zr 0.000 0.000 0.000; Cl 0.440 -2.109 -0.825; Br -2.404 0.210 0.441; Br 0.679 1.684 -1.652; Br 1.246 0.338 2.088"}}, {"species": "ZrClBr3⁺", "spin": "doublet", "⟨S²⟩_in_ωB97M-V": 0.76, "starts_relaxed": {"by the learned potential": 22, "by DFT": 9}, "in_ωB97X-D3(BJ)": {"parts": [{"part": "Zr", "count": 1, "Hirshfeld_charge_e": 0.7, "Hirshfeld_spin": -0.01}, {"part": "Cl", "count": 1, "distances_Å": {"Zr–Cl": 2.263}, "Hirshfeld_charge_e": -0.05, "Hirshfeld_spin": 0.0}, {"part": "Br", "count": 2, "distances_Å": {"Zr–Br": 2.533}, "Hirshfeld_charge_e": 0.17, "Hirshfeld_spin": 0.5}, {"part": "Br", "count": 1, "distances_Å": {"Zr–Br": 2.403}, "Hirshfeld_charge_e": 0.01, "Hirshfeld_spin": 0.0}], "angles_degrees": {"Br–Zr–Br": [70, 115, 116], "Br–Zr–Cl": [115, 116]}, "zero_point_energy_eV": 0.106, "harmonic_wavenumbers_cm⁻¹": "44 55 60 81 128 221 270 368 477", "atoms_Å": "Zr 0.000 0.000 0.000; Cl 0.451 -2.114 -0.671; Br -2.182 0.342 1.241; Br 0.588 1.727 -1.564; Br 0.480 0.522 2.431"}}, {"species": "ZrClBr3⁻", "spin": "doublet", "⟨S²⟩_in_ωB97M-V": 0.75, "starts_relaxed": {"by the learned potential": 22, "by DFT": 9}, "in_ωB97X-D3(BJ)": {"parts": [{"part": "Zr", "count": 1, "Hirshfeld_charge_e": 0.3, "Hirshfeld_spin": 0.82}, {"part": "Cl", "count": 1, "distances_Å": {"Zr–Cl": 2.408}, "Hirshfeld_charge_e": -0.32, "Hirshfeld_spin": 0.04}, {"part": "Br", "count": 3, "distances_Å": {"Zr–Br": 2.565}, "Hirshfeld_charge_e": -0.32, "Hirshfeld_spin": 0.04}], "angles_degrees": {"Br–Zr–Br": [102, 125], "Br–Zr–Cl": [102, 126]}, "zero_point_energy_eV": 0.088, "harmonic_wavenumbers_cm⁻¹": "36 61 68 73 84 215 255 277 352", "atoms_Å": "Zr 0.000 0.000 0.000; Cl -1.627 1.697 -0.521; Br 2.170 0.338 1.325; Br -1.326 -1.559 1.545; Br 0.889 -0.630 -2.322"}}], "notes_on_the_results": {"doubts": ["The singlet of ZrBr3⁻ lies too close to its triplet to be sure of its spin.", "The singlet of ZrClBr2⁻ lies too close to its triplet to be sure of its spin."]}, "run_times": ["search over shapes, conformers and spins, with the learned potential OrbMol-v2, 2 runs (4 to 5 atoms): 10 to 15 s each on 4 vCPUs (Intel Xeon).", "ωB97X-D3(BJ) relaxations of a neutral species, with its vibrations, and its single points in four functionals and with spin–orbit coupling, and its ions at that structure, its Hartree–Fock orbitals and its dipole in small fields, in PySCF, 2 runs (4 to 5 atoms): 892 to 966 s each on 8 vCPUs (AMD EPYC, Intel Xeon).", "CCSD(T) in a quadruple-zeta basis, in PySCF, 18 runs (4 to 5 atoms): 100 to 2,615 s each on 16 vCPUs (AMD EPYC, Intel Xeon).", "search over the ions' shapes, conformers and spins, with the learned potential OrbMol-v2, 3 runs (4 to 5 atoms): 16 to 25 s each on 4 vCPUs (AMD EPYC).", "ωB97X-D3(BJ) relaxations of a cation, with its vibrations, and its single points in four functionals and with spin–orbit coupling, in PySCF, 2 runs (4 to 5 atoms): 656 to 1,448 s each on 8 vCPUs (AMD EPYC).", "ωB97X-D3(BJ) relaxations of an anion, with its vibrations, and its single points in four functionals and with spin–orbit coupling, in PySCF, 2 runs (4 to 5 atoms): 1,497 to 1,585 s each on 8 vCPUs (AMD EPYC, Intel Xeon).", "ωB97X-D3(BJ) relaxations of a neutral species, with its vibrations, and its single points in four functionals and with spin–orbit coupling, and its ions at that structure, its Hartree–Fock orbitals and its dipole in small fields, in PySCF, 3 runs (1 to 4 atoms): 18 to 1,439 s each on 4 vCPUs (AMD EPYC).", "CCSD(T) in a quadruple-zeta basis, in PySCF, 6 runs (1 atoms): 6 to 16 s each on 4 vCPUs (AMD EPYC).", "ωB97X-D3(BJ) relaxations of a cation, with its vibrations, and its single points in four functionals and with spin–orbit coupling, in PySCF, 3 runs (1 to 4 atoms): 14 to 622 s each on 4 vCPUs (AMD EPYC, Intel Xeon).", "ωB97X-D3(BJ) relaxations of an anion, with its vibrations, and its single points in four functionals and with spin–orbit coupling, in PySCF, 3 runs (1 to 4 atoms): 13 to 2,150 s each on 4 vCPUs (AMD EPYC)."]}